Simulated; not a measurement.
{"formula": "Ir9In5B4", "space_group": "P-62m", "property": "electric field gradients and quadrupole couplings", "method": {"name": "r²SCAN", "program": "dft", "known_error": "These runs use's own PAW data, which differ from the ground state's."}, "notes": ["The gradients are for atoms at rest. Vzz is the tensor's principal value of largest size. A coupling is the size of eQVzz/h, for the isotope's tabulated quadrupole moment Q (Stone, IAEA, INDC(NDS)-0833, 2021). A site's number counts its element's sites in the structure's order.", "Spin–orbit coupling is left out, which can move the gradients at and beside Ir and In. In our tests it moved some heavy elements' by next to nothing, and Bi's in Bi₂Se₃ by over half."], "caution": "Some of these results are doubtful; see the notes after them.", "values": {"sites": {"Ir1": {"Vzz_1e21_V_per_m2": 12.6, "asymmetry": 0.58, "Vzz_axis": "at right angles to c", "isotope": "191Ir", "quadrupole_coupling_size_MHz": 249, "highest_NQR_line_MHz": 131}, "Ir2": {"Vzz_1e21_V_per_m2": -18.3, "asymmetry": 0.54, "Vzz_axis": "at right angles to c", "isotope": "191Ir", "quadrupole_coupling_size_MHz": 361, "highest_NQR_line_MHz": 189}, "In1": {"Vzz_1e21_V_per_m2": 39.4, "asymmetry": 0.0, "isotope": "115In", "quadrupole_coupling_size_MHz": 736, "highest_NQR_line_MHz": 123}, "In2": {"Vzz_1e21_V_per_m2": -18.2, "asymmetry": 0.0, "isotope": "115In", "quadrupole_coupling_size_MHz": 339, "highest_NQR_line_MHz": 56.5}, "In3": {"Vzz_1e21_V_per_m2": 17.3, "asymmetry": 0.0, "isotope": "115In", "quadrupole_coupling_size_MHz": 323, "highest_NQR_line_MHz": 53.8}, "B": {"Vzz_1e21_V_per_m2": -0.18, "asymmetry": 0.0, "isotope": "11B", "quadrupole_coupling_size_MHz": 0.179, "highest_NQR_line_MHz": 0.09}}}, "structure": {"cell": {"a": 5.596, "c": 10.321}, "sites": [["Ir", "3f", 0.4786, 0, 0], ["Ir", "6i", 0.4766, 0, 0.2754], ["In", "1a", 0, 0, 0], ["In", "2d", "1/3", "2/3", 0.5], ["In", "2e", 0, 0, 0.3446], ["B", "4h", "1/3", "2/3", 0.1467]], "relaxed_in": "r²SCAN", "starting_structure": "a calculated one from the Materials Project"}, "ground_state": {"method": "r²SCAN", "program": "dft", "energy_above_hull_meV_per_atom": 0, "magnetic_order": "none"}, "notes_on_the_results": {"notes": ["By Löwdin's projections in the DFT code, Ir1's d orbitals hold 7.90 electrons, and dxy + dx²−y² − (dxz + dyz)/2 − dz² is −0.29, with z along the axis of Vzz; Ir2's d orbitals hold 8.00 electrons, and dxy + dx²−y² − (dxz + dyz)/2 − dz² is +0.21, with z along the axis of Vzz. These counts move charge from anions to cations, so they compare only between sites with like neighbours, and to about 0.03 electron. A positive imbalance makes Vzz more positive, but uneven p orbitals, which aren't counted, often outweigh it.", "The gradient at Ir1 and Ir2 is less sure than the known error says.", "At In1, In2, In3 and B, a coarser mesh of k-points may change the gradient by up to a quarter, or by 0.04 × 10²¹ V/m² where it is small."]}, "run_times": {"this_property": ["r²SCAN single point with electric field gradients (18 atoms, 1,008 k-points): 3.8 min on 4 vCPUs (Intel Xeon).", "r²SCAN single point with electric field gradients on a coarser k-mesh as a check (18 atoms, 405 k-points): 96 s on 4 vCPUs (Intel Xeon).", "r²SCAN single point (18 atoms, 405 k-points): 44 s on 4 vCPUs (AMD EPYC).", "Together these used 24 vCPU-minutes."]}}